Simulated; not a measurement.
{"formula": "Ba2Gd(BO3)2Cl", "space_group": "P2_1/m", "property": "surface energy and band edges", "of": {"face": "(1 0 0)", "termination": "O, with Ba at 0.54 Å beneath it as cut"}, "method": {"name": "r²SCAN on a slab, with HSE06 for the band edges that are marked so", "program": "dft", "known_error": "Magnets with a gap are untested, and on ten faces of other crystals ionisation energies were on average 0.8 eV too low in r²SCAN and 0.4 eV off in HSE06, and up to 1.7 and 1.1 too low."}, "notes": ["The slab was started in the crystal's magnetic order, and no other was tried at the face.", "The band edges are the crystal's own, and leave out the face's states in the gap.", "The moments are sizes, for each element's outermost atoms, however deep those lie. Each is within a sphere whose radius is about 0.4 of its atom's shortest bond, so a change in that bond at the face changes the value by that alone.", "The cut parts a slightly buckled plane of atoms, and a face that ends in the whole plane can have very different values.", "The cut breaks 6.6 Ba–O (2.81 Å), 3.3 Ba–Cl (3.20 Å) and 3.3 Gd–O (2.30 Å) bonds per nm², besides 3.3 Ba–O (3.48 Å) contacts, for the two new faces together.", "The slab's atoms weren't shaken in DFT, so any distortion that orders the orbitals at the face may have been missed. In our tests with a U on six faces whose ions have a choice of orbitals, shaking lowered two surface energies, by 12 and 23%.", "The slab is bare and stoichiometric. A learned potential (PET-OMat, with Tb for Gd) chose its cut and starting positions, from which r²SCAN relaxed it, with its middle held. A reconstruction may have been missed.", "The remaining notes are on the crystal's structure and ground state.", "The gap in r²SCAN is typically 20 to 30% too narrow, by our tests.", "r²SCAN can choose the wrong magnetic order, or give one to a crystal that really has none."], "caution": "Some of these results are doubtful; see the notes after them.", "values": {"surface_energy_J_per_m2": 0.6, "ionisation_energy_eV": 5.84, "electron_affinity_eV": 1.15, "ionisation_energy_hse06_eV": 6.63, "electron_affinity_hse06_eV": 0.88, "gap_at_face_eV": 4.2, "filled_surface_states_above_valence_top_eV": 0.36, "empty_surface_states_below_conduction_bottom_eV": 0.13, "tensile_surface_stress_averaged_over_directions_N_per_m": 0.8, "outer_atoms_move_out_from_slab_middle_A": {"O": -0.13}, "moment_within_spheres_of_topmost_atoms_μB": {"Gd": 6.84}, "their_moment_within_spheres_in_the_crystal_μB": {"Gd": 6.86}}, "structure": {"cell": {"a": 6.478, "b": 5.336, "c": 11.384, "beta": 95.91}, "sites": [["Ba", "2e", 0.0939, 0.25, 0.2084], ["Ba", "2e", 0.3413, 0.25, 0.5735], ["Gd", "2e", 0.3461, 0.25, 0.9114], ["B", "2e", 0.6249, 0.25, 0.2778], ["B", "2e", 0.7894, 0.25, 0.9246], ["O", "2e", 0.4748, 0.25, 0.3545], ["O", "2e", 0.9902, 0.25, 0.9023], ["O", "4f", 0.2893, 0.5292, 0.7584], ["O", "4f", 0.3227, 0.5306, 0.0673], ["Cl", "2e", 0.8497, 0.25, 0.5848]], "relaxed_in": "r²SCAN", "starting_structure": "a calculated one from the Materials Project", "slab": {"atoms": 72, "thickness_A": 19.3, "surface_cell": {"a": 5.34, "b": 11.38, "gamma": 90.0}}}, "ground_state": {"method": "r²SCAN", "program": "dft", "energy_above_hull_meV_per_atom": 0, "magnetic_order": "antiferromagnetic"}, "notes_on_the_results": {"notes": ["The lowest of the face's empty states lies only 1.28 eV under the vacuum level, and so may reach well outside the face."]}, "run_times": {"this_property": ["The learned potential PET-OMat, first guess at the structure, which DFT may not use (24 atoms): 9 s on 4 vCPUs (AMD EPYC).", "The learned potential PET-OMat, screening and relaxations of candidate slabs, 3 runs (at most 96 atoms): from 2.8 min (1 face) to 15 min (14 faces) on 16 vCPUs, summing to 22 min.", "r²SCAN relaxation in a fixed cell, 8 runs (spin-polarised, cell with vacuum): from 37 s (24 atoms, 9 k-points, 5 steps) to 5.8 min (72 atoms, 6 k-points, 10 steps) on 16 vCPUs, summing to 18 min.", "r²SCAN single point, 13 runs (spin-polarised): from 18 s (24 atoms, 16 k-points, cell with vacuum) to 2.6 min (72 atoms, 8 k-points, cell with vacuum) on 16 vCPUs, summing to 12 min.", "r²SCAN single point (24 atoms, 6 k-points, spin-polarised, cell with vacuum): 75 s on 4 vCPUs (Intel Xeon).", "r²SCAN single point with band energies, 4 runs (spin-polarised, cell with vacuum): from 2.5 min (48 atoms, 16 k-points, bands at 22 k-points) to 5.3 min (72 atoms, 8 k-points, bands at 18 k-points) on 16 vCPUs (Intel Xeon), summing to 16 min.", "r²SCAN single point with band energies, 2 runs (24 atoms, bands at 1 k-point, spin-polarised): 34 s (18 k-points) and 37 s (24 k-points) on 4 vCPUs (Intel Xeon).", "HSE06 single point with band energies (24 atoms, 18 k-points, bands at 3 k-points, spin-polarised): 87 s on 16 vCPUs (Intel Xeon).", "HSE06 single point, 3 runs (spin-polarised, cell with vacuum): from 81 s (24 atoms, 6 k-points) to 3.4 min (48 atoms, 3 k-points) on 16 vCPUs, summing to 6.8 min.", "Together these used 21 vCPU-hours.", "These runs were for 4 cuts of its faces together."]}}